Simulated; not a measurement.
{"formula": "Bi2Mg4O9", "space_group": "P-3c1", "property": "point defect", "of": {"defect": "interstitial Mg"}, "method": {"name": "HSE06 supercell at one k-point, with the atoms held where r²SCAN left them after a search in PBEsol, and corrected for its size", "program": "VASP 6.6.1, with our DFT code for the band gap and the permittivities, and pydefect 0.10.1 for the correction", "known_error": "This sort of defect wasn't checked systematically, but donors' levels deeper than 0.1 eV were 0.3 eV from measured ones on average, and anion vacancies' 0.5 eV."}, "notes": ["Charges from +2 to 0 were calculated, in a supercell of 120 atoms whose images lie 10.6 Å apart. There, at one mean-value k-point, away from Γ, VASP relaxed six defect structures with PBEsol, and then, with r²SCAN, the best at each charge that the defect held. A relaxation stops, often at its first step in the second functional, once it is predicted to gain under 4 meV more in the first or 8 meV in the second, and that gain is counted. One that runs out of steps may have up to 50 meV left. The size correction (after Kumagai and Oba) uses a static permittivity of 9.8 to 13.7 by axis.", "Only its likeliest places were calculated, so a lower one may have been missed. Only the nearest neighbours are listed, so longer bonds may be left out.", "In such a compound of Bi, HSE06's gap may be too wide as well as too narrow, and the levels' depths err with it.", "The remaining notes are on the crystal's structure and ground state.", "The gap in r²SCAN is typically 20 to 30% too narrow, by our tests."], "caution": "Some of these results are doubtful; see the notes after them.", "values": {"host_band_gap_eV": 2.85, "stable_charges": [2, 1, 0], "further_charges_may_be_stable": true, "transition_levels": [{"charges": "+2/+1", "above_valence_band_eV": null, "below_conduction_band_eV": null}, {"charges": "+1/0", "above_valence_band_eV": null, "below_conduction_band_eV": null}]}, "structure": {"cell": {"a": 5.287, "c": 14.23}, "sites": [["Bi", "4c", 0, 0, 0.1406], ["Mg", "4d", "1/3", "2/3", 0.0166], ["Mg", "4d", "1/3", "2/3", 0.3124], ["O", "6f", 0.2966, 0, 0.25], ["O", "12g", 0.0298, 0.3704, 0.9163]], "relaxed_in": "r²SCAN", "starting_structure": "a calculated one from the Alexandria database"}, "ground_state": {"method": "r²SCAN", "program": "our DFT code", "energy_above_hull_meV_per_atom": 0, "magnetic_order": "none"}, "notes_on_the_results": {"notes": ["VASP then ran HSE06 on two of the defect's structures and on the perfect cell, with the atoms held. Those are the states that were stable in r²SCAN or might become so, and the hybrid hasn't tested any other charge. The valence-band top is the perfect cell's highest level, moved by r²SCAN's step from its k-point to the true top, and the gap of 2.8 eV is HSE06's by our DFT code. These values leave out spin–orbit coupling, which widens the ground state's gap by 0.04 eV.", "A carrier is widely spread in the hybrid. In so small a cell its exchange with itself and the size correction then make its level too deep, so that isn't settled.", "As the Fermi level rises through the gap, the defect's charge goes from +2 to +1, then 0. (+2/+1) isn't settled, and came out 2.63 eV above the valence-band top and 0.22 eV below the conduction-band bottom. (+1/0) isn't settled: at a charge of 0, a further electron may well be held like the one before it, but this method can't show by how much. It isn't known whether the defect can turn negative.", "Counting from the valence-band top, the study from r²SCAN's energies, in the same gap, has (+2/+1) not settled; (+1/0) not settled. Not all of that study's levels are settled.", "At a charge of +2, it has 6 O at 2.06 Å and 1 Mg at 2.46 Å. At a charge of +1, with one unpaired electron, it has 6 O at 2.06 Å and 1 Mg at 2.46 Å.", "At a charge of +1 a carrier has a wide orbital, which in so small a cell gains up to 0.09 eV too much by exchange with itself, so it may be bound that much less. At a charge of +1 the structure wasn't relaxed in the hybrid, and may spread the electron too far in so polar a crystal, so its level may be deeper."]}, "run_times": {"this_property": ["Our DFT code, HSE06 single point with band energies (30 atoms, 36 k-points, bands at 1 k-point): 78 s on 16 vCPUs (AMD EPYC).", "Our DFT code, r²SCAN single point with band energies (30 atoms, 72 k-points, bands at 4 k-points): 20 s on 4 vCPUs (AMD EPYC).", "Our DFT code, r²SCAN DFPT Γ-point phonons, permittivity and Born charges with their ground state (30 atoms, 50 k-points, further k-points of its own for the field's response): 2.0 min on 16 vCPUs (AMD EPYC).", "pydefect, finite-size charge corrections, 12 runs: 2 to 5 s each on 4 vCPUs (AMD EPYC), summing to 37 s.", "Its runs, timed or not, include those on the perfect crystal, and the semilocal search for the defect's structures."]}}